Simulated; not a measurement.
{"film": "amorphous In–Ga–Zn oxide (In:Ga:Zn = 10:1:1)", "defect": "an oxygen vacancy", "method": "Plane-wave PAW DFT in VASP 6.6.1, with the potentials In_d, Ga_d_GW, Zn, O and H, at 450 eV, in a periodic amorphous cell of about 72 metal atoms, made self-consistent at the one k-point (¼, ¼, ¼). Each run begins with a rough one in PBEsol, which in a charged cell gives a BRMIX warning, as it starts from neutral atoms. Every run is a single point at a structure that r²SCAN relaxed in our DFT code, in a cell that a learned potential had quenched. A defect's structure is a minimum from a search about one site. It needn't be the lowest there, nor its charge the stable one. The cell has one defect for about 100 O, and a uniform background cancels any charge. Its O are matched to the perfect film's by the least movement, which also names any vacant site, and a distance from the defect is from the nearest of that site and its H. r²SCAN and LAK are meta-GGAs, and HSE06 is a screened hybrid. A shift is a core electron's binding energy, as XPS sees it, less its element's mean in the perfect cell. An initial-state shift has no hole, and is that of the depth of r²SCAN's 1s level, for the metals too. A shift with the hole comes from the cost in total energy of taking an electron from one atom's O 1s, In 3d, Ga 2p or Zn 2p shell and out of the cell, while the valence electrons relax, without spin, and the atoms and the other core electrons are held. That cost less the 1s level's depth is set against its mean over eight O, or two atoms of that metal, drawn at random from the perfect cell, and the difference is added to the initial-state shift. A defect's cell is aligned with the perfect one on the levels of the half of the atoms that lie furthest from the defect. The atoms described are any hydroxyl's O, the nearest metal to any H on metal and, where electrons are trapped, the nearby metal or pair of metals whose spheres gain most s electrons in r²SCAN. Beside an H, those must also match the metals that hold the electrons in our DFT code. If that leaves no O or no metal, the most changed one is added, which is that within 4 Å whose 1s level the defect moves most, up or down. In, Ga and Zn count as bonded to O within 2.65, 2.35 and 2.5 Å, and to H within 2.45, 2.2 and 2.25, and H to O within 1.3.", "film's_making": "The film is modelled by 7 cubic, periodic and stoichiometric cells of 177 atoms, with no surface and no hydrogen of their own. A learned potential cooled each from a melt, at 30 K/ps from 1,900 to 700 K, at no pressure. Most compositions were cooled more slowly, but those like this one then tend to crystallise. 1 more of this film's cells was dropped for beginning to crystallise. r²SCAN relaxed the cells to zero pressure, though a cube keeps a shear stress of about 1 GPa, and aged them: it put a vacancy (neutral, and +2) or a proton at each O, or a hydride beside each metal atom, relaxed, undid that and relaxed again, and kept any form that was over 0.04 eV lower with no O–O or metal–metal bond. A wider search can still find lower ones. A sputtered or ALD film isn't made so, and its structure may differ.", "known_errors": "An initial-state shift can have the wrong sign beside a defect: in our first 450 or so defects, r²SCAN's hole added 0.4 to 1.0 eV at a hydroxyl, and took 0.3 to 1.0 eV from a metal with trapped electrons, 0.2 ± 0.1 from a hydride's metal and 0.1 ± 0.2 from an O beside a vacancy. Beside a charged defect that was alone, with no free carriers, the shifts would be roughly 0.2 eV higher for each positive charge and lower for each negative one, which can be 100% of them, and that isn't added. The few drawn atoms leave the zero of the shifts with a hole unsure by about 0.04 eV, or 8% of a shift of 0.5 eV. In five defects' cells, a cutoff of 600 eV or four k-points moved r²SCAN's shifts by at most 0.01 eV, or 2% of their mean size. Between gases, such shifts were within about 5% of those of PySCF with all electrons, though each metal had only two or three gases. No larger cell was tried, and no second code has repeated a film.", "lab_check": "Against hydroxyls' measured O 1s shifts in eight crystalline hydroxides and oxyhydroxides, r²SCAN's were 14% (0.16 eV) off on average, mostly too small, which passes our bar of 25%. LAK's and HSE06's were 12% off. In amorphous InGaZnO₄, ZnGa₂O₄ and ZnAl₂O₄, seven separations of O 1s from a metal's line, less the same in that metal's own oxide, were 92% (0.23 eV) off in r²SCAN, which misses that bar, though the sources themselves scatter by 0.1 to 0.3 eV. The shifts of metal–metal bonds in GaSe and InSe had the right sign and were 33% too small, but are too few for a test. No shift at a vacancy or a hydride was checked.", "series": "XPS shifts: oxygen vacancies in amorphous In–Ga–Zn oxide (In:Ga:Zn = 10:1:1)", "cell": {"name": "cell 1, site 161", "atoms_with_no_defect": "In60 Ga6 Zn6 O105", "side_Å": 13.34, "film's_density_g/cm³": 6.57}, "charge": "0", "metals_about_the_vacant_site_in_the_perfect_film": "In3", "atoms_within_4_Å_of_the_defect_or_described_below,_by_their_numbers_in_this_cell,_xyz_in_Å": "the vacant site: 0.00 0.00 0.00; In 4: -1.33 0.65 -0.80; In 29: 0.10 0.97 1.81; In 27: 0.48 -1.93 -0.65; O 111: 2.00 0.83 0.92; O 102: 1.54 -0.66 -2.10; O 169: -2.87 0.08 0.74; O 126: -1.13 -2.60 0.85; O 175: -0.75 2.86 -0.41; O 78: -0.69 -0.58 2.94; In 7: 2.92 0.40 -0.90; O 114: -1.05 -2.58 -1.93; O 110: -1.11 1.63 -2.76; O 135: 1.97 2.10 -2.02; O 174: -2.91 -0.33 -1.98; O 106: -1.49 2.18 2.43; O 72: 1.51 -3.18 0.72; In 21: -2.42 -1.59 2.22; In 32: 0.72 1.03 -3.51; O 122: 1.25 2.40 2.86", "about_this_form": ["In r²SCAN this form's highest filled level lies 0.3 to 0.7 eV under the conduction edge. "], "atoms": [{"line": "O 1s of atom 111", "is": "the most changed O within 4 Å", "neighbours_(and_how_many_O_each_metal_has)": "Ga at 1.87 Å (4 O), In at 2.09 Å (5 O), In at 2.10 Å (4 O)", "from_the_defect_Å": 2.35, "in_the_perfect_film": "Ga at 1.84 Å (4 O), In at 2.08 Å (5 O), In at 2.13 Å (5 O)", "moved_from_there_Å": 0.52, "initial-state_shift_in_r²SCAN_eV": 0.22, "of_which_the_change_from_the_perfect_film_eV": 0.38, "shift_with_the_hole_eV": {"r²SCAN": 0.2, "LAK": 0.17, "HSE06": 0.18}}, {"line": "In 3d of atom 4", "is": "a metal with a share of the trapped electrons", "neighbours": "O at 2.20, 2.20, 2.25 and 2.31 Å; nearest metal In at 2.99 Å", "from_the_defect_Å": 1.68, "in_the_perfect_film": "O at 2.06, 2.16, 2.17, 2.17 and 2.18 Å; nearest metal In at 3.22 Å", "moved_from_there_Å": 0.44, "s_electrons_gained_in_r²SCAN": 0.14, "initial-state_shift_in_r²SCAN_eV": 0.58, "of_which_the_change_from_the_perfect_film_eV": 0.46, "shift_with_the_hole_eV": {"r²SCAN": -0.1, "LAK": -0.11, "HSE06": -0.17}}, {"line": "In 3d of atom 27", "is": "a metal with a share of the trapped electrons", "neighbours": "O at 2.10, 2.12, 2.20, 2.30 and 2.39 Å; nearest metal In at 3.15 Å", "from_the_defect_Å": 2.09, "in_the_perfect_film": "O at 2.09, 2.10, 2.13, 2.25, 2.31 and 2.42 Å; nearest metal In at 3.28 Å", "moved_from_there_Å": 0.02, "s_electrons_gained_in_r²SCAN": 0.05, "initial-state_shift_in_r²SCAN_eV": 0.51, "of_which_the_change_from_the_perfect_film_eV": 0.51, "shift_with_the_hole_eV": {"r²SCAN": 0.02, "LAK": -0.01, "HSE06": -0.01}}], "other_atoms_within_4_Å": {"columns": "the atom (and its neighbours), its distance from the defect in Å, its initial-state shift in r²SCAN, and the change in that from the perfect film, in eV", "rows": ["In 29 (4 O, was 5 O) 2.05 0.27 0.55", "O 102 (In4) 2.69 0.41 0.28", "O 169 (In4) 2.96 0.22 0.00", "O 126 (In4) 2.96 0.12 0.15", "O 175 (In4) 2.98 0.13 0.07", "O 78 (In2Ga) 3.07 0.27 0.12", "In 7 (5 O) 3.08 0.31 0.13", "O 114 (In4) 3.39 -0.33 0.00", "O 110 (In4) 3.39 0.16 0.03", "O 135 (In4, was In3) 3.52 0.14 0.15", "O 174 (In4) 3.53 -0.25 -0.03", "O 106 (In3) 3.59 -0.21 0.19", "O 72 (In3Zn) 3.60 -0.02 0.06", "In 21 (6 O) 3.64 -0.27 0.00", "In 32 (6 O, was 5 O) 3.73 0.08 0.01", "O 122 (In2Ga) 3.94 -0.45 0.04"]}, "initial-state_shifts_in_r²SCAN_of_the_cell's_104_O": {"mean_change_from_the_perfect_film_of_the_13_within_4_Å_eV": 0.11, "greatest_eV": {"here": 0.8, "at_the_same_sites_in_the_perfect_film": 0.81}, "number_over_+0.8_eV": {"here": 0, "at_the_same_sites_in_the_perfect_film": 1}}, "mean_seconds_for_one_hole_on_16_vCPUs,_with_the_last_two_starting_from_r²SCAN's_orbitals": {"the start in PBEsol": 233, "r²SCAN": 388, "LAK": 502, "HSE06": 2717}, "run_times": ["r²SCAN ground state, with core levels and field gradients, in VASP, 2 runs (176 to 177 atoms): 693 to 722 s each on 16 vCPUs (AMD EPYC, Intel Xeon).", "single points with a core hole in r²SCAN, then LAK, then HSE06, in VASP, 3 runs (176 atoms): 3,081 to 4,655 s each on 16 vCPUs (AMD EPYC).", "LAK ground state, with core levels and field gradients, in VASP (176 atoms): 582 s on 16 vCPUs (AMD EPYC).", "HSE06 ground state, with core levels and field gradients, in VASP (176 atoms): 3,361 s on 16 vCPUs (AMD EPYC)."]}